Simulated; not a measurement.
{"defect": "a vacancy of O", "passivant": "F", "place": "0.6 Å into the amorphous SiO₂ from interface 1, orthorhombic Hf₀.₅Zr₀.₅O₂(100) under amorphous SiO₂", "stack": "orthorhombic Hf₀.₅Zr₀.₅O₂(100) on amorphous SiO₂", "series": ["the passivants of one O vacancy (at O145, a vacancy of O) in a stack of orthorhombic Hf₀.₅Zr₀.₅O₂(100) on amorphous SiO₂, by the passivant", "F at the O vacancy of amorphous SiO₂ in a stack of orthorhombic Hf₀.₅Zr₀.₅O₂(100) on amorphous SiO₂, by its depth at interface 1, orthorhombic Hf₀.₅Zr₀.₅O₂(100) under amorphous SiO₂"], "model": "The clean cell has 261 atoms and is 11.3 × 11.3 Å in the plane. It repeats 13 Å of orthorhombic Hf₀.₅Zr₀.₅O₂ and 13 Å of amorphous SiO₂, with no vacuum. The periodic stack has 13 Å of orthorhombic Hf₀.₅Zr₀.₅O₂(100), at its own lattice, and 13 Å of amorphous SiO₂, with two abrupt interfaces and no hydrogen. The crystal's longest axis is normal to the interfaces, so it is polarised along them, and not across them. The glass was melted and quenched between the crystal's faces, with springs to keep the crystal whole, on the learned potential NEP89, and then annealed on the learned potential PET-MAD, while a restraint kept the layers from polarising along the normal. This one was chosen from 8 that r²SCAN relaxed, by their energies, gaps, built-in fields and odd coordinations. It was made with Hf, of which Zr then replaced half, in an ordered pattern. r²SCAN aged it by keeping whichever of 252 local disturbances lowered it, and relaxed its atoms and its period. It is one model of many possible local structures.", "method": "Plane-wave PAW DFT in our DFT code, with waves that fade out about a cutoff of 510 eV and end at 561, the one k-point (¼, ¼, ¼) and 0.01 eV of Gaussian smearing. The meta-GGA r²SCAN and the screened hybrid HSE06 each relaxed all the atoms, at a fixed lattice. The learned potential PET-MAD, which knows no charge, relaxed 94 starts of the bare defect and 46 with the passivant, and proposed their forms. Rough neutral single points, and then the relaxed states' orbitals, suggested which charges could be stable with the Fermi level between about -0.5 and 6.9 eV on HSE06's scale below. No charge past ±4 was tried, nor past ±2 in a cell that differs from the clean one only by an O atom or an added H. r²SCAN relaxed the likeliest forms, and any that were built by rule, with the charge +2, +1 or 0 when bare and +1, 0 or −1 with the passivant. In each charge that the bare defect or the passivated one held, it also relaxed any new form among the lowest two that another learned potential found from those forms and 32 or more distortions. For the bare and the passivated defect that search had two rounds, whose starts and forms are counted together, repeats included. The second had more and other distortions, and handed up to twice as many forms to r²SCAN. HSE06 relaxed the lowest of them, and further starts. Each charge's lowest state was then solved again with a free spin and a search for lower electronic states. A charge counts only if it stays at the defect, and its periodic images are removed by this study's own solution of Komsa and Pasquarello's model for layered dielectrics. The single points are only of the charges that HSE06 holds. So small a cell can't show a shallow level. A layer's band edges are calculated apart, in the same functional on a k-mesh, and lined up by the potential at its inner atoms. They are the bulk material's, and lack a thin layer's confinement, though a monolayer's are those of the lone sheet. A crystal's have r²SCAN's shift from spin–orbit coupling, which nothing else has, and a glass's lie in the tails of its bands. No energy has vibrations or temperature.", "known_errors": "Against 10 measured activation energies of H₂'s reaction with dangling bonds and of the H's loss, with zero-point terms, HSE06 was 0.35 eV off on average (16% of their size). That missed our marks, but beat predicting no change between like cases. The others' mean misses were: HISS 0.36 eV (17%), r²SCAN 0.39 eV (18%). At the Si and Ge of a channel, its barriers counted from H₂ in the gas were on average 0.33 eV too low (21%), and its energies to free an H atom 0.48 eV too high (18%). Some of the measured barriers count from H₂ dissolved in the oxide, which could move that first error by 0.1 eV (6%) either way. Those are all in Si, SiGe, SiC or SiO₂, and no other material's, passivant's or step's energy was checked. r²SCAN's anharmonic X–H stretches were on average 2.6% from 12 measured ones, some of them on free surfaces. That failed our check, as it did no better between like cases than predicting no change. Against 10 measured levels of dangling bonds at Si and SiC under SiO₂, HSE06 was 0.58 eV off on average (28% of the gap). That failed our check, as it did no better between like cases than predicting no change. On Si its +1/0 levels were on average 0.31 eV too low (28%), and its 0/−1 levels 0.13 eV too high (12%). On SiC those of a C adatom over a second-layer C, which may not be the measured centre, were 2.01 eV too high (62%). Against 46 measured levels of main-group defects in bulk crystals, placed in the middle of such stacks' channels, HSE06 gave a value for 43, and was 0.13 eV off on average (7% of the gap). That missed our marks, but beat predicting no change between like cases. Against 24 measured levels of transition metals placed likewise, HSE06 was 0.18 eV off on average (13% of the gap). That passed our check. Against 9 measured levels in insulators, which are less surely assigned, HSE06 gave a value for 7, and was 0.54 eV off on average (8% of the insulator's calculated gap), mostly too low. That missed our marks, but beat predicting no change between like cases. Against 36 measured valence offsets at insulators, HSE06 was 0.73 eV off on average (36% of their size), mostly too low. That missed our marks, but beat predicting no change between like cases. HSE06's isotropic hyperfine couplings were a median of 22% from 9 measured ones. That missed our marks, but beat predicting no change between like cases. A 4×4 k-mesh moved r²SCAN's formation energies of seven defects by up to 0.03 eV (about 1%) in a stack on Si that is 12 Å wide, and a Si vacancy's by 0.18 eV (about 5%) in one of 11 Å. The search for forms had one round unless the method says two, and it can miss a lower one, above all in a glass. After one round, a harder search put some charge over 0.1 eV lower in r²SCAN in 18 of 70 random defects, by 0.55 eV on average (19% of those formation energies) and up to 1.3. After two, a third round did so in 8 of 50 others, by 0.47 eV on average (23% of those formation energies) and up to 1.0. A state with fewer than two unpaired electrons had our DFT code's light search for lower electronic states, and its standard one lowered none of 180 such states. In 139 defects, VASP's r²SCAN levels on the same structures differed by 0.02 eV on average (0.8% of the first layer's HSE06 gap). In 73 cases drawn at random, a wider search from another seed found a passivated form over 0.1 eV lower in r²SCAN for 21, by up to 3.44 eV (74% of its binding energy). In 69 cases, VASP's r²SCAN binding energy on the same structures differed by 0.03 eV on average (0.5%).", "notes": ["The lone interstitial: In HSE06's charge −1 it brings the new bond Si164–F262. Charge +1 is lower in part of the gap, with holes in a new bond between two of the stack's anions beside the F.", "At a level outside the gap of orthorhombic Hf₀.₅Zr₀.₅O₂, one of the two charges would in time give its carrier to those bands. It stays at the defect here, since this thin cell's gap is wider or its own atoms hold it.", "Bare: In HSE06 these atoms have left their sites in the clean stack, by up to 2.1 Å: in charge +2, O135. The energies and levels of such a charge include that rearrangement.", "Bare: The defect may have further levels in its own layer's wider gap, since a charge whose orbital lies in the bands of orthorhombic Hf₀.₅Zr₀.₅O₂ can't be kept on it here.", "With the passivant: The defect may have further levels in its own layer's wider gap, since a charge whose orbital lies in the bands of orthorhombic Hf₀.₅Zr₀.₅O₂ can't be kept on it here."], "conventions": "Edges, levels and orbitals count from each functional's own valence edge of orthorhombic Hf₀.₅Zr₀.₅O₂, where that layer comes nearest to the bare defect, though a lone interstitial inside that layer counts from the edge at its own place. A built-in field makes that edge vary with depth, which moves any energy that changes the charge. A binding energy is what it takes to remove the passivant, and a reaction energy is negative where passivation gives energy off. An energy at an edge or at mid-gap has the Fermi level there in orthorhombic Hf₀.₅Zr₀.₅O₂, and each defect in its lowest held charge. Atoms keep their numbers in the clean stack, added ones follow those, and z runs across the layers. Each near atom is at its periodic image nearest the defect, so a bond may cross the cell's edge. An IAO charge is an atom's charge in our DFT code's intrinsic atomic orbitals.", "band_edges_eV": {"HSE06": {"orthorhombic Hf₀.₅Zr₀.₅O₂": {"valence": 0.0, "conduction": 5.57}, "amorphous SiO₂": {"valence": -0.55, "conduction": 6.92}}, "HISS": {"orthorhombic Hf₀.₅Zr₀.₅O₂": {"valence": 0.0, "conduction": 6.44}, "amorphous SiO₂": {"valence": -0.59, "conduction": 7.95}}, "TASK": {"orthorhombic Hf₀.₅Zr₀.₅O₂": {"valence": 0.0, "conduction": 5.2}, "amorphous SiO₂": {"valence": -0.54, "conduction": 7.95}}, "r²SCAN": {"orthorhombic Hf₀.₅Zr₀.₅O₂": {"valence": 0.0, "conduction": 4.45}, "amorphous SiO₂": {"valence": -0.46, "conduction": 5.91}}, "G₀W₀ from HSE06, in the bulk crystal, on HSE06's scale, with no like correction to the defect's levels": {"known_error": "G₀W₀'s edges aren't shown to be better than the hybrids'. It has no vertex terms or vibrations, its gap of Si is 1.41 eV, or 26% over the 1.12 measured at room temperature, and a start from r²SCAN made seven crystals' gaps 6 to 15% narrower.", "orthorhombic Hf₀.₅Zr₀.₅O₂": {"valence": -0.77, "conduction": 5.62}}}, "binding_energy_eV": {"against a free F atom": {"with both in charge +1": {"HSE06": 6.84, "HISS": 7.04, "r²SCAN": 7.05}, "with both in charge 0": {"HSE06": 3.43, "HISS": 3.6}, "at the valence edge": {"r²SCAN": 2.43}, "at mid-gap": {"HSE06": 4.01, "HISS": 4.0, "r²SCAN": 4.65}, "at the conduction edge": {"HSE06": 6.08, "HISS": 6.4, "r²SCAN": 6.12}}, "against interstitial F, as found at one place 5.9 Å into the amorphous SiO₂": {"at the valence edge, with that as the fluoride ion": {"HSE06": 2.02, "r²SCAN": 2.22}, "at mid-gap, with that as the fluoride ion": {"HSE06": 2.02, "r²SCAN": 2.22}, "at the conduction edge, with that as the fluoride ion": {"HSE06": 1.31, "r²SCAN": 1.45}}}, "reaction_energy_at_mid-gap_eV": {"exchanging atoms with F₂ molecules": {"HSE06": -3.23, "HISS": -3.36, "r²SCAN": -3.8}}, "effect on the gap of orthorhombic Hf₀.₅Zr₀.₅O₂": {"bare, it has a deep level in the gap; with the passivant, it has a deep level in the gap": ["HSE06", "HISS", "TASK", "r²SCAN"]}, "lowest_held_charges_as_the_Fermi_level_rises_through_that_gap": {"bare": {"HSE06": ["+2", "0"], "HISS": ["+2", "0"], "TASK": ["+2", "0"], "r²SCAN": ["+2", "0"]}, "passivated": {"HSE06": ["+1", "−1"], "HISS": ["+1", "−1"], "TASK": ["+1", "−1"], "r²SCAN": ["+1", "−1"]}}, "charge_transition_levels_eV": {"bare": {"+2/+1, which are never the lowest together in HSE06": {"HSE06": 5.61, "HISS": 6.26, "TASK": 5.52, "r²SCAN": 4.62}, "+2/0": {"HSE06": 4.19, "HISS": 4.89, "TASK": 3.93, "r²SCAN": 3.35}, "+1/0, which are never the lowest together in HSE06": {"HSE06": 2.77, "HISS": 3.52, "TASK": 2.33, "r²SCAN": 2.07}}, "passivated": {"+1/0, which are never the lowest together in HSE06": {"HSE06": 6.18, "HISS": 6.95, "TASK": 5.77}, "+1/−1": {"HSE06": 4.55, "HISS": 5.3, "TASK": 4.02, "r²SCAN": 3.73}, "0/−1, which are never the lowest together in HSE06": {"HSE06": 2.91, "HISS": 3.64, "TASK": 2.27}}}, "agreement_of_the_functionals": {"spread_of_the_binding_energy_at_mid-gap": "0.65 eV, or 16% of HSE06's binding energy", "all_give_the_reaction_with_the_elements_one_sign": true}, "bare_at_mid-gap_in_HSE06": [{"charge": "+2", "net_spin_moment_mu_B": 0, "atoms": [{"atom": "Si154", "bonds_angstrom": {"O141": 1.589, "O237": 1.618, "O135": 1.62, "O242": 1.641}, "bond_angles_degrees": [98.0, 104.8, 110.7, 111.0, 113.3, 117.8], "iao_charge": 1.78, "iao_charge_in_the_clean_stack": 1.77}, {"atom": "Hf48", "bonds_angstrom": {"O197": 1.943, "O118": 1.988, "O128": 2.005, "O241": 2.107, "O107": 2.161}, "iao_charge": 1.6, "iao_charge_in_the_clean_stack": 1.65}, {"atom": "Zr34", "bonds_angstrom": {"O100": 1.991, "O73": 2.045, "O84": 2.06, "O55": 2.071, "O105": 2.176, "O70": 2.234}, "iao_charge": 1.6, "iao_charge_in_the_clean_stack": 1.6}, {"atom": "O115", "bonds_angstrom": {"Zr43": 1.985, "Hf49": 2.146, "Hf38": 2.334}, "bond_angles_degrees": [101.3, 127.2, 130.0], "iao_charge": -0.8, "iao_charge_in_the_clean_stack": -0.81}, {"atom": "Zr42", "bonds_angstrom": {"O243": 1.936, "O130": 2.06, "O132": 2.096, "O118": 2.127, "O106": 2.189, "O98": 2.227}, "iao_charge": 1.64, "iao_charge_in_the_clean_stack": 1.64}, {"atom": "O197", "bonds_angstrom": {"Si175": 1.615, "Hf48": 1.943}, "bond_angles_degrees": [146.5], "iao_charge": -0.83, "iao_charge_in_the_clean_stack": -0.84}, {"atom": "Hf46", "bonds_angstrom": {"O243": 1.964, "O117": 2.037, "O121": 2.05, "O225": 2.073, "O233": 2.163, "O103": 2.447}, "iao_charge": 1.6, "iao_charge_in_the_clean_stack": 1.56}, {"atom": "O98", "bonds_angstrom": {"Zr31": 2.046, "Hf37": 2.077, "Zr42": 2.227}, "bond_angles_degrees": [107.4, 124.0, 128.3], "iao_charge": -0.79, "iao_charge_in_the_clean_stack": -0.81}], "distances_across_the_defect_angstrom": {"Si154–Hf48": 4.36}, "new_bonds_angstrom": {"Hf49–O250": 2.23, "O135–Si154": 1.62, "O135–Si169": 1.62, "Si159–O205": 1.64}, "broken_bonds_angstrom": {"Zr34–O115": 3.19, "Zr42–O197": 3.48, "Hf46–O98": 2.9, "Hf49–O205": 3.5, "Hf50–O135": 3.2, "O135–Si159": 3.38, "Si169–O242": 2.75}, "largest_move_of_a_host_atom_angstrom": {"within 5 Å": 2.1, "beyond": 0.8}, "included_correction_for_periodic_images_eV": 0.1}], "passivated_in_HSE06": [{"charge": "+1", "net_spin_moment_mu_B": 0, "atoms": [{"atom": "F262", "bonds_angstrom": {"Si154": 1.609, "Hf48": 2.639}, "bond_angles_degrees": [153.6], "iao_charge": -0.51}], "new_bonds_angstrom": {"Hf48–F262": 2.64, "Si154–F262": 1.61}, "largest_move_of_a_host_atom_angstrom": {"within 5 Å": 0.34, "beyond": 0.1}, "included_correction_for_periodic_images_eV": 0.04, "near_atoms_angstrom": {"F262": [-0.57, -0.06, 0.36], "Hf48": [1.1, -0.61, -1.61], "Si154": [-2.01, -0.06, 1.08], "O128": [-0.29, 0.62, -2.34], "O197": [1.12, -2.21, -0.36], "O241": [2.47, 0.23, -0.34], "O250": [-1.45, -2.4, -0.52], "O196": [-1.9, 2.18, -0.61], "Si175": [-0.16, -3.01, 0.25], "O239": [1.55, 2.45, 1.07], "O240": [0.04, -0.46, 3.05], "O242": [-3.11, -0.29, -0.14], "O237": [-2.23, 1.34, 1.78], "O141": [-2.17, -1.28, 2.09], "Si165": [2.86, 1.55, 0.59], "O147": [1.46, 2.8, -1.38], "O193": [-0.22, -2.9, 1.88]}}, {"charge": "0", "net_spin_moment_mu_B": 1, "atoms": [{"atom": "F262", "bonds_angstrom": {"Hf48": 1.936}, "iao_charge": -0.51}, {"atom": "Si154", "bonds_angstrom": {"O141": 1.601, "O237": 1.608, "O242": 1.713}, "bond_angles_degrees": [102.2, 110.9, 116.1], "iao_charge": 1.37, "iao_charge_in_the_clean_stack": 1.77}], "new_bonds_angstrom": {"Hf48–F262": 1.94}, "largest_move_of_a_host_atom_angstrom": {"within 5 Å": 1.45, "beyond": 0.46}, "hirshfeld_spins": {"Si154": 0.57}, "hyperfine_couplings_MHz": [{"atom": "Si154", "isotope": "Si-29", "isotropic": -1266.5, "principal_values": [-1388.1, -1205.9, -1205.4]}, {"atom": "O141", "isotope": "O-17", "isotropic": -75.4, "principal_values": [-91.3, -67.9, -66.8]}, {"atom": "O242", "isotope": "O-17", "isotropic": -59.4, "principal_values": [-82.6, -48.1, -47.4]}, {"atom": "O237", "isotope": "O-17", "isotropic": -47.7, "principal_values": [-75.2, -34.4, -33.4]}], "localised_orbitals": [{"eV": 2.79, "spin": "up", "filling": 1.0, "share_on_the_near_atoms": 0.79, "largest_shares": {"Si154": 0.54, "O237": 0.1, "O242": 0.08}}], "included_correction_for_periodic_images_eV": 0.0}, {"charge": "−1", "net_spin_moment_mu_B": 0, "atoms": [{"atom": "F262", "bonds_angstrom": {"Hf48": 1.94}, "iao_charge": -0.51}, {"atom": "Si169", "bonds_angstrom": {"O254": 1.628, "O214": 1.646, "O233": 1.657, "Si154": 2.263}, "bond_angles_degrees": [100.5, 102.8, 103.2, 110.4, 116.7, 119.8], "iao_charge": 1.29, "iao_charge_in_the_clean_stack": 1.77}, {"atom": "O242", "bonds_angstrom": {"Si154": 1.667, "Zr44": 2.141, "Hf50": 2.29}, "bond_angles_degrees": [108.4, 111.4, 127.1], "iao_charge": -0.86, "iao_charge_in_the_clean_stack": -0.88}], "new_bonds_angstrom": {"Hf48–F262": 1.94, "Si154–Si169": 2.26}, "broken_bonds_angstrom": {"Si169–O242": 2.49}, "largest_move_of_a_host_atom_angstrom": {"within 5 Å": 1.12, "beyond": 0.95}, "localised_orbitals": [{"eV": 1.26, "spin": "both", "filling": 1.0, "share_on_the_near_atoms": 0.54, "largest_shares": {"Si169": 0.23, "O242": 0.22, "Si154": 0.21, "O254": 0.08}}], "included_correction_for_periodic_images_eV": 0.04}], "higher_forms_with_the_passivant": {"charge −1": {"r²SCAN": [{"eV_higher": 1.17, "net_spin_moment_mu_B": 0, "new_bonds_angstrom": {"Zr44–F262": 2.03, "Hf48–F262": 2.03, "Hf49–O250": 2.28}}, {"eV_higher": 1.34, "net_spin_moment_mu_B": 0, "new_bonds_angstrom": {"Si154–F262": 1.6}}]}}, "run_times": ["r²SCAN relaxation in our DFT code, 60 runs (260 to 262 atoms): 146 to 1,984 s each on 16 vCPUs (AMD EPYC, AMD EPYC 9755, AMD EPYC 9R45, Intel Xeon, Intel Xeon 6975P-C, Intel Xeon Platinum 8375C).", "search of the defect's forms with the learned potential PET-MAD, 6 runs (260 to 262 atoms): 199 to 911 s each on 16 vCPUs (AMD EPYC, Intel Xeon).", "r²SCAN single point with a search for lower states in our DFT code, 4 runs (261 to 262 atoms): 239 to 1,043 s each on 16 vCPUs (AMD EPYC, AMD EPYC 9755, Intel Xeon).", "r²SCAN rough single points on the proposed forms in our DFT code, 13 runs (260 to 262 atoms): 49 to 1,507 s each on 16 vCPUs (AMD EPYC, Intel Xeon).", "relaxations with a learned potential, and not DFT, 18 runs (260 to 262 atoms): 7 to 19 s each on one shared H100.", "r²SCAN relaxation in our DFT code, 4 runs (260 to 261 atoms): 16 to 37 s each on one H100.", "r²SCAN single point with a search for lower states in our DFT code, 10 runs (260 to 262 atoms): 16 to 42 s each on one H100.", "HSE06 relaxation in our DFT code, 5 runs (261 to 262 atoms): 552 to 1,643 s each on 16 vCPUs (AMD EPYC, AMD EPYC 9755, Intel Xeon).", "HSE06 single point with a search for lower states in our DFT code (261 atoms): 51 s on one H200.", "HSE06 relaxation in our DFT code, 5 runs (260 to 262 atoms): 23 to 49 s each on one H100.", "HSE06 single point with a search for lower states in our DFT code, 6 runs (260 to 261 atoms): 49 to 56 s each on one H100.", "HISS single point with a search for lower states in our DFT code, 7 runs (260 to 261 atoms): 63 to 101 s each on one H100.", "TASK single point with a search for lower states in our DFT code, 6 runs (260 to 261 atoms): 16 to 26 s each on one H100.", "TASK single point with a search for lower states in our DFT code (261 atoms): 261 s on 16 vCPUs (AMD EPYC).", "HSE06 relaxation in our DFT code, 2 runs (261 to 262 atoms): 957 to 1,234 s each on 32 vCPUs (AMD EPYC 9755, Intel Xeon).", "HSE06 single point with a search for lower states in our DFT code, 3 runs (262 atoms): 1,470 to 2,971 s each on 32 vCPUs (Intel Xeon)."]}